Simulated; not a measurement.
{"formula": "Zn2Ge2AsP3", "space_group": "C2", "property": "effective masses", "method": {"name": "r²SCAN without spin–orbit coupling or phonons, as the bare bands' conductivity masses, averaged over each edge's carriers at 300 K", "program": "The DFT code and BoltzTraP2 26.3.1", "known_error": "In our tests against HSE06 with spin–orbit coupling, r²SCAN's mean masses were 8% off for the electrons of 12 semiconductors and 13% off for the holes of nine, which were mostly too light."}, "notes": ["A carrier's mass is the harmonic mean over directions.", "The distance to the next band is the least at one k-point, among the states within 0.1 eV of the edge.", "Coordinates of k are in the reciprocal axes of the conventional cell.", "The remaining notes are on the crystal's structure and ground state.", "The gap in r²SCAN is typically 20 to 30% too narrow, by our tests."], "caution": "Some of these results are doubtful; see the notes after them.", "values": {"electron_mass_mₑ": 0.34, "electron_masses_by_direction_mₑ": {"at 21° from the normal to the bc plane": 0.29, "at 21° from c": 0.36, "along b": 0.38}, "electron_density_of_states_mass_mₑ": 0.94, "effective_density_of_conduction_states_at_300_K_per_cm3": 2.3e+19, "conduction_bottom_at": "zone-boundary point k = (0.5, 0.5, −0.5)", "distance_to_the_next_conduction_band_eV": 0.02, "hole_mass_mₑ": 0.37, "hole_masses_by_direction_mₑ": {"at 26° from the normal to the bc plane": 0.32, "along b": 0.38, "at 26° from c": 0.41}, "hole_density_of_states_mass_mₑ": 0.5, "effective_density_of_valence_states_at_300_K_per_cm3": 9e+18, "valence_top_at": "Γ", "distance_to_the_next_valence_band_eV": 0.01}, "structure": {"cell": {"a": 12.141, "b": 5.493, "c": 5.511, "beta": 116.75}, "sites": [["Zn", "4c", 0.1291, 0, 0.87], ["Ge", "4c", 0.1264, 0.5134, 0.3812], ["As", "2a", 0, 0.2565, 0], ["P", "2b", 0, 0.7553, 0.5], ["P", "4c", 0.2501, 0.2593, 0.7442]], "relaxed_in": "r²SCAN", "starting_structure": "a calculated one from the Open Quantum Materials Database"}, "ground_state": {"method": "r²SCAN", "program": "dft", "energy_above_hull_meV_per_atom": 4, "magnetic_order": "none"}, "notes_on_the_results": {"notes": ["HSE06 puts the conduction bottom near k = (1, 0.1, 0), so the electrons' masses may differ from these."]}, "run_times": {"this_property": ["r²SCAN single point with band energies (8 atoms, 60 k-points, bands at 94 k-points): 31 s on 4 vCPUs (Intel Xeon).", "r²SCAN single point with band energies, 4 runs (8 atoms, 60 k-points): from 9 s (bands at 281 k-points) to 14 s (bands at 320 k-points) on 16 vCPUs (AMD EPYC), summing to 46 s.", "BoltzTraP2, band interpolation and Boltzmann transport (8 atoms, 7 bands, 602 irreducible k-points): 6 s on 4 vCPUs (Intel Xeon).", "Together these used 15 vCPU-minutes."]}}